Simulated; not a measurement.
{"formula": "Yb", "space_group": "Fm-3m", "property": "relaxed structure and ground state", "method": {"name": "HSEsol", "program": "dft", "in_general": "The crystal is relaxed with density functional theory in a plane-wave PAW code, using HSEsol, a hybrid of PBEsol with a quarter of exact exchange at short range, with spin. DFT starts from a learned potential's guess (PET-MAD or PET-OMat) where that lies near the starting structure, and from the starting structure too where the guess goes far. A few collinear magnetic orders are tried wherever a moment survives, and the relaxation keeps the starting symmetry unless such an order lowers it. All this is at 0 K, for perfectly ordered crystals, without zero-point energy, spin–orbit coupling, a Hubbard U or long-range dispersion forces. Here r²SCAN relaxes each crystal first and searches its magnetic orders. HSEsol then relaxes it again on a coarser k-mesh, and its energy is corrected to the usual mesh by the change that r²SCAN shows between the two. In HSE06, where we tested it, that leaves an error of about 2 meV per atom in an insulator, and up to 20 in a metal. Where both functionals give a crystal no moments and a gap of over 0.15 eV, and r²SCAN shows that the coarser mesh displaces its structure, that is corrected in the same way.", "caveats": ["HSEsol keeps HSE06's screening length, which HSE06's authors chose partly by its agreement with 13 solids' measured band gaps."]}, "notes": ["Yb's 4f electrons are in the valence. Functionals often place such levels poorly, and we haven't tested HSEsol on them.", "HSEsol began from r²SCAN's result, and ran on a coarser k-mesh. Its energy is corrected to the usual mesh by the change that r²SCAN shows between the two, which in a metal leaves it uncertain by 5 to 20 meV per atom."], "structure": {"cell": {"a": 5.443}, "sites": [["Yb", "4a", 0, 0, 0]], "relaxed_in": "HSEsol", "starting_structure": "a measured one from the Crystallography Open Database", "before_relaxation": {"space_group": "Fm-3m", "cell": {"a": 5.486}, "sites": [["Yb", "4a", 0, 0, 0]]}}, "values": {"volume_Å3_per_atom": 40.32, "density_g_per_cm3": 7.13, "formation_energy_eV_per_atom": 0.0, "band_gap_eV": 0.0, "magnetic_order": "none"}, "measured": ["Measured at an unlisted temperature: a = 5.486 Å (Spedding et al., Acta Crystallographica, 1956; COD 9010997). The relaxed volume is 2.3% smaller."], "notes_on_the_results": {"notes": ["Relaxed Yb: space group Fm-3m, 1 atom in the primitive cell, 40.32 Å³ per atom, 7.13 g/cm³", "Neighbours: Yb has 12 Yb at 3.85 Å [cuboctahedron].", "Formation energy: 0.000 eV per atom, from fcc Yb (space group Fm-3m).", "Magnetism: no moments. No lower state with moments came from a search in r²SCAN.", "r²SCAN had relaxed the crystal to 35.13 Å³ per atom.", "Band gap (HSEsol): none, so it is a metal."]}, "run_times": {"this_calculation": ["r²SCAN single point, 5 runs (1 atom): from 3 s (11×11×11 k-mesh) to 21 s (12×12×12 k-mesh, spin-polarised, light settings) on 4 vCPUs (Intel Xeon), summing to 41 s.", "r²SCAN relaxation, 3 runs (1 atom): from 7 s (14×14×14 k-mesh, 2 steps) to 79 s (2,000 k-points, spin-polarised, 9 steps) on 4 vCPUs (Intel Xeon), summing to 97 s.", "HSEsol relaxation (1 atom, 11×11×11 k-mesh, 7 steps): 96 s on 16 vCPUs (AMD EPYC).", "Together these used 35 vCPU-minutes."]}}